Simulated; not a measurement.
{"material": "amorphous SiO₂/largely crystalline HfO₂ with an oxide layer of 75% Ge and 25% Ba", "family": "dipole layers between amorphous silica and largely crystalline hafnia", "design": {"dopant": "Ba", "codopant": "Ge", "share": 75}, "added_cations_1e14_per_cm2": {"Ba": 1.81, "Ge": 5.44}, "method": "Learned potentials made this structure. NEP89 quenched the two films, and PET-MAD relaxed them, and then, with every mass set to 25 u, melted the middle of the stack at 5000 K, held it at 3200 K for 4.5 ps, cooled it to 1400 K in 9 ps and then to 100 K, and relaxed it. r²SCAN at 500 eV (PAW, Γ point, dipole correction) then relaxed it for up to 12 steps, towards 0.12 eV/Å. Atoms tagged 0 stayed where the potentials put them, and those tagged 2 moved as one body. The undoped stacks' and crystalline oxides' values were calculated beforehand in the DFT code, with the same PAW files. A threshold shift is the vacuum step of a blank, which is the same stack with a layer of HfO₂, less this stack's.", "check_against_measurements": "This method missed its check: for six elements, differences between mean shifts were 0.32 V off, where 0.25 was allowed and predicting no change gives 0.44. That supports a large change's direction, and not its size. The other quantities are unchecked. No measured shift was compared for Ba. No measured shift was compared for Ge.", "limits": "There is no silicon channel, gate metal or fixed charge, and the layer was put at the interface by hand. The potentials have no explicit long-range electrostatics. PET-MAD's energies favour large dipoles more than r²SCAN's do, so it probably exaggerates differences between layers. The slab's free faces can set its gap. The melt's height is fixed by an assumed volume for each oxide, which the added thickness mostly repeats.", "note": "This is one small glass. Its step scatters from glass to glass by 0.6 to 1.2 V, depending on the layer, so only the mean of many is a prediction. A state's shares are as the DFT code divides it among the atoms, and another division would give other shares.", "zero_of_the_shifts": "The blank only adds HfO₂ to HfO₂, which should shift nothing, yet its vacuum step lies 0.26 ± 0.05 V from that of the stack with no layer, for an unknown cause. So the zero of these shifts is unsure by about that much, and those from the blank were mostly more negative than the measured ones.", "threshold_shift_of_all_cells_V": {"mean": -0.513, "standard_error": 0.077, "cells": 126, "mean_from_the_stack_with_no_layer": -0.243}, "r2SCAN": {"vacuum_step_hafnia_less_silica_eV": -1.201, "slab_gap_eV": 4.053, "highest_filled_state_shares": {"Si": 0.0, "O": 0.95, "Hf": 0.04, "Ge": 0.0, "Ba": 0.0}, "lowest_empty_state_shares": {"Si": 0.04, "O": 0.57, "Hf": 0.18, "Ge": 0.2, "Ba": 0.01}, "threshold_shift_V": -0.172, "largest_force_left_eV_per_angstrom": 1.59, "dopants": {"Ba": {"effective_coordination_number": 6.45, "oxygen_bond_angstrom": 2.727, "share_of_its_oxygens_on_Si": 0.42, "share_of_its_oxygens_on_Hf": 0.33}, "Ge": {"effective_coordination_number": 4.26, "oxygen_bond_angstrom": 1.78, "share_of_its_oxygens_on_Si": 0.26, "share_of_its_oxygens_on_Hf": 0.42}}, "Si_O_Si_bridges": 45, "oxygens_on_one_Si": 6, "O_O_bonds": 0}, "structure_from_the_learned_potentials": {"cell_angstrom": [10.5, 10.5, 29.0], "elements": "Si Si Si O Si O Si O O O O Si Si Si Si O O Si O Si Si O O Si O Si O O Si O O Si O Si O Si Si O Si Si Si O O O O O O O O Si O O O O Si O O O O O O O O O O O O O O O O O O Hf Hf O O O O O O O O O Hf O O O O O O O O Hf O O O Hf O Hf O O Hf O Hf Hf Hf O O O Hf O O Hf Hf O O Hf O O Hf Hf O O O Hf Hf O O Hf Hf O Hf O O O O Hf Hf O O Hf O O O O O O Ge Ge Ge O Ba O O Ba O O O O Ge O Ge Ge O O", "tags": "1011110001110111010111011010011010000100011100000101010010010000010101112111121121112221222121112212112211222222221122221121211112112121121212211111111111111111111111", "positions_angstrom": [[3.068, 6.495, 11.323], [4.583, 10.281, 6.049], [5.906, 6.277, 11.014], [0.656, 9.256, 9.362], [8.184, 0.37, 13.696], [8.452, 4.165, 9.965], [7.96, 3.932, 8.435], [3.571, 0.845, 5.292], [2.392, 4.998, 7.554], [1.898, 2.792, 12.906], [5.991, 6.974, 9.569], [8.93, 6.925, 11.786], [2.43, 1.911, 5.808], [1.395, 10.45, 10.237], [4.82, 3.233, 10.362], [2.805, 0.517, 9.639], [4.439, 0.126, 7.652], [2.059, 3.749, 11.606], [9.932, 1.533, 7.308], [9.589, 4.069, 11.122], [9.414, 1.193, 11.11], [4.594, 6.867, 11.796], [4.771, 2.489, 8.83], [1.016, 8.573, 12.61], [5.498, 4.711, 10.619], [3.667, 1.329, 8.454], [3.112, 6.322, 9.703], [2.744, 3.464, 5.38], [8.448, 7.494, 6.606], [6.814, 8.312, 16.756], [1.403, 9.903, 11.765], [3.612, 7.319, 6.336], [2.615, 5.166, 12.151], [7.721, 10.218, 5.868], [0.664, 5.128, 5.688], [2.115, 6.365, 8.385], [6.062, 6.389, 8.075], [6.758, 10.467, 18.691], [2.249, 4.91, 5.929], [8.604, 1.15, 8.161], [9.87, 1.815, 5.704], [3.216, 3.207, 10.63], [9.198, 7.625, 10.364], [9.489, 5.408, 12.031], [9.361, 3.34, 5.366], [0.924, 1.578, 5.239], [7.606, 2.42, 7.976], [9.434, 7.773, 7.884], [8.337, 8.736, 5.566], [10.282, 7.877, 9.204], [4.711, 6.505, 7.215], [5.632, 2.358, 11.465], [7.852, 10.403, 7.48], [6.702, 1.009, 13.466], [9.651, 4.77, 6.11], [9.295, 4.494, 7.683], [0.701, 6.551, 9.113], [6.132, 10.405, 5.523], [3.072, 6.178, 5.28], [9.029, 1.501, 14.449], [4.128, 8.732, 5.75], [7.008, 7.414, 7.3], [8.808, 6.131, 5.776], [6.715, 4.896, 8.065], [2.352, 7.602, 7.346], [1.471, 8.783, 14.102], [8.712, 0.802, 5.124], [1.919, 7.506, 11.77], [2.51, 1.845, 7.436], [8.592, 0.88, 9.75], [7.276, 6.7, 11.847], [0.678, 3.96, 10.771], [8.635, 1.592, 23.802], [3.304, 6.674, 19.697], [8.393, 10.263, 19.784], [4.691, 6.934, 18.16], [3.01, 4.293, 15.458], [8.604, 3.343, 21.848], [1.991, 1.473, 19.948], [4.303, 3.23, 17.695], [0.95, 8.578, 23.876], [4.476, 8.552, 20.208], [1.567, 10.339, 18.041], [1.965, 8.319, 19.47], [4.759, 5.081, 22.332], [8.638, 8.585, 23.812], [8.602, 10.332, 21.856], [9.971, 7.838, 12.727], [5.879, 3.334, 22.036], [3.389, 1.585, 23.814], [8.608, 6.843, 21.846], [4.528, 1.656, 20.063], [0.634, 6.837, 22.046], [3.211, 3.325, 19.7], [8.952, 0.132, 12.249], [1.972, 5.076, 20.18], [3.39, 8.576, 23.802], [7.348, 6.834, 23.428], [9.554, 1.559, 20.181], [10.015, 5.089, 22.333], [7.083, 2.481, 18.836], [7.316, 8.327, 19.734], [7.343, 3.338, 23.428], [3.356, 6.814, 21.854], [8.604, 6.766, 19.764], [2.955, 10.166, 19.63], [10.015, 8.584, 22.345], [3.349, 10.338, 21.857], [3.35, 3.325, 21.848], [3.388, 5.072, 23.808], [10.015, 1.586, 22.34], [0.948, 1.587, 23.87], [0.945, 5.086, 23.866], [7.346, 10.336, 23.436], [5.767, 8.645, 18.483], [10.076, 6.738, 18.32], [0.627, 3.336, 22.05], [2.1, 10.332, 23.445], [6.199, 8.582, 23.86], [0.628, 10.334, 22.062], [8.352, 3.581, 19.734], [4.003, 5.869, 16.555], [6.194, 5.085, 23.857], [0.055, 1.759, 16.56], [8.635, 5.093, 23.799], [0.694, 4.996, 18.697], [5.526, 1.505, 18.255], [9.552, 10.387, 18.224], [4.31, 10.124, 18.107], [2.098, 6.828, 23.439], [0.252, 8.777, 18.231], [2.286, 6.012, 17.789], [4.758, 1.586, 22.338], [9.807, 8.69, 20.131], [6.196, 1.591, 23.861], [5.357, 1.417, 16.233], [7.983, 9.435, 14.424], [4.766, 8.58, 22.335], [0.446, 1.638, 18.517], [5.874, 10.335, 22.051], [0.321, 3.808, 14.85], [2.099, 3.332, 23.437], [5.88, 6.83, 22.037], [4.452, 4.983, 20.186], [7.089, 4.061, 13.486], [9.835, 5.132, 20.312], [1.738, 3.293, 18.277], [0.412, 1.213, 10.474], [1.923, 3.122, 14.622], [7.275, 4.955, 15.04], [8.179, 8.205, 15.686], [9.801, 8.371, 16.346], [3.603, 9.774, 15.201], [9.78, 3.501, 18.376], [8.155, 6.531, 14.916], [0.783, 6.544, 15.065], [4.643, 2.875, 14.096], [2.677, 1.794, 15.489], [9.192, 2.649, 11.803], [5.758, 5.085, 15.848], [9.567, 2.711, 15.564], [3.447, 7.261, 15.462], [6.078, 2.622, 13.163], [4.234, 2.736, 15.88], [8.345, 3.891, 15.973], [7.424, 5.302, 19.354]]}, "structure_after_r2SCAN": {"cell_angstrom": [10.5, 10.5, 29.0], "elements": "Si Si Si O Si O Si O O O O Si Si Si Si O O Si O Si Si O O Si O Si O O Si O O Si O Si O Si Si O Si Si Si O O O O O O O O Si O O O O Si O O O O O O O O O O O O O O O O O O Hf Hf O O O O O O O O O Hf O O O O O O O O Hf O O O Hf O Hf O O Hf O Hf Hf Hf O O O Hf O O Hf Hf O O Hf O O Hf Hf O O O Hf Hf O O Hf Hf O Hf O O O O Hf Hf O O Hf O O O O O O Ge Ge Ge O Ba O O Ba O O O O Ge O Ge Ge O O", "tags": "1011110001110111010111011010011010000100011100000101010010010000010101112111121121112221222121112212112211222222221122221121211112112121121212211111111111111111111111", "positions_angstrom": [[3.003, 6.351, 11.341], [4.583, 10.281, 6.049], [5.834, 6.2, 11.006], [0.645, 9.184, 9.407], [8.191, 0.142, 13.664], [8.44, 4.127, 9.965], [7.96, 3.932, 8.435], [3.571, 0.845, 5.292], [2.392, 4.998, 7.554], [1.669, 2.616, 12.864], [5.914, 6.932, 9.576], [8.866, 6.833, 11.752], [2.43, 1.911, 5.808], [1.461, 10.355, 10.251], [4.799, 3.154, 10.358], [2.839, 0.443, 9.613], [4.439, 0.126, 7.652], [2.008, 3.571, 11.609], [9.932, 1.533, 7.308], [9.592, 3.995, 11.093], [9.512, 1.121, 11.131], [4.522, 6.772, 11.818], [4.771, 2.489, 8.83], [0.967, 8.469, 12.594], [5.431, 4.64, 10.63], [3.667, 1.329, 8.454], [3.082, 6.264, 9.718], [2.744, 3.464, 5.38], [8.448, 7.494, 6.606], [6.794, 7.776, 16.291], [1.542, 9.75, 11.757], [3.612, 7.319, 6.336], [2.587, 4.993, 12.155], [7.721, 10.218, 5.868], [0.664, 5.128, 5.688], [2.115, 6.365, 8.385], [6.062, 6.389, 8.075], [6.618, 9.56, 18.655], [2.249, 4.91, 5.929], [8.604, 1.15, 8.161], [9.87, 1.815, 5.704], [3.207, 3.044, 10.68], [9.13, 7.5, 10.312], [9.504, 5.337, 12.007], [9.361, 3.34, 5.366], [0.924, 1.578, 5.239], [7.606, 2.42, 7.976], [9.434, 7.773, 7.884], [8.337, 8.736, 5.566], [10.262, 7.818, 9.214], [4.711, 6.505, 7.215], [5.667, 2.179, 11.284], [7.852, 10.403, 7.48], [6.769, 0.58, 12.984], [9.651, 4.77, 6.11], [9.295, 4.494, 7.683], [0.686, 6.503, 9.087], [6.132, 10.405, 5.523], [3.072, 6.178, 5.28], [8.421, 1.356, 14.703], [4.128, 8.732, 5.75], [7.008, 7.414, 7.3], [8.808, 6.131, 5.776], [6.715, 4.896, 8.065], [2.352, 7.602, 7.346], [1.405, 8.548, 14.091], [8.712, 0.802, 5.124], [1.798, 7.298, 11.79], [2.51, 1.845, 7.436], [8.674, 0.851, 9.757], [7.223, 6.592, 11.796], [0.676, 3.888, 10.717], [8.634, 0.606, 23.298], [3.305, 5.728, 19.207], [8.428, 9.274, 19.304], [4.666, 6.082, 17.675], [3.003, 3.459, 15.294], [8.604, 2.357, 21.344], [2.025, 0.498, 19.418], [4.326, 2.276, 17.352], [0.949, 7.592, 23.372], [4.491, 7.6, 19.735], [1.595, 9.354, 17.543], [1.975, 7.396, 19.062], [4.758, 4.094, 21.828], [8.637, 7.598, 23.308], [8.601, 9.345, 21.352], [9.901, 7.787, 12.639], [5.878, 2.348, 21.532], [3.388, 0.599, 23.31], [8.607, 5.856, 21.343], [4.572, 0.753, 19.603], [0.634, 5.85, 21.543], [3.209, 2.376, 19.212], [9.232, 0.1, 12.37], [1.966, 4.13, 19.635], [3.39, 7.589, 23.298], [7.348, 5.847, 22.925], [9.589, 0.639, 19.635], [10.014, 4.102, 21.83], [7.266, 1.496, 17.994], [7.405, 7.312, 19.063], [7.342, 2.352, 22.924], [3.355, 5.828, 21.35], [8.597, 5.72, 19.266], [2.988, 9.2, 19.155], [10.014, 7.597, 21.841], [3.348, 9.351, 21.354], [3.349, 2.338, 21.345], [3.388, 4.085, 23.304], [10.014, 0.6, 21.837], [0.947, 0.6, 23.367], [0.944, 4.1, 23.362], [7.345, 9.349, 22.932], [5.764, 7.749, 18.025], [10.046, 5.783, 17.835], [0.626, 2.35, 21.546], [2.099, 9.346, 22.942], [6.198, 7.595, 23.356], [0.627, 9.347, 21.558], [8.36, 2.543, 19.197], [3.926, 5.174, 15.988], [6.193, 4.098, 23.354], [0.15, 0.953, 15.979], [8.634, 4.106, 23.295], [0.731, 4.073, 18.111], [5.569, 0.559, 17.799], [9.572, 9.432, 17.738], [4.327, 9.207, 17.615], [2.097, 5.842, 22.935], [0.277, 7.786, 17.792], [2.249, 5.22, 17.346], [4.757, 0.599, 21.834], [9.818, 7.695, 19.664], [6.195, 0.605, 23.357], [5.292, 0.502, 15.791], [8.055, 9.15, 14.257], [4.766, 7.593, 21.832], [0.518, 0.575, 17.933], [5.873, 9.349, 21.548], [0.289, 3.327, 15.076], [2.098, 2.346, 22.933], [5.88, 5.844, 21.534], [4.446, 4.036, 19.697], [7.158, 3.713, 13.152], [9.866, 4.028, 19.738], [1.698, 2.332, 17.798], [0.509, 1.129, 10.512], [1.712, 2.391, 14.62], [7.311, 4.614, 14.676], [8.213, 7.72, 15.285], [9.821, 7.57, 15.953], [3.784, 9.013, 14.751], [9.667, 2.566, 17.586], [8.123, 6.193, 14.326], [0.71, 5.939, 14.395], [4.831, 2.429, 13.961], [2.7, 1.008, 15.044], [9.24, 2.578, 11.786], [5.758, 4.867, 15.348], [9.429, 2.318, 15.822], [3.237, 6.547, 14.95], [6.21, 2.235, 12.946], [4.223, 1.908, 15.528], [8.359, 3.806, 15.802], [7.367, 4.246, 19.062]]}, "run_times": ["melt and quench of 2 cells with the learned potential PET-MAD, 64 runs (166 atoms): 2,185 to 6,612 s each on 4 vCPUs (AMD EPYC, Intel Xeon).", "r²SCAN relaxation, 128 runs (166 atoms): 106 to 1,053 s each on 16 vCPUs (AMD EPYC, Intel Xeon).", "HSE06 single point, 4 runs (166 atoms): 388 to 528 s each on 16 vCPUs (AMD EPYC)."]}